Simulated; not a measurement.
{"fragment": "TiI4", "formula": "TiI4", "covered_by": "CH3CH(CH2)CH3*, 5 in the cell, or 3.7 a nm²", "abbreviations": {"CH3CH(CH2)CH3": "isobutyl, C4H9"}, "face": "γ-TiAl(110)", "about": "Part of a network of reactions for the thermal atomic layer deposition of TiAl on itself. The slab was cut from the crystal at rev-vdW-DF2's lattice (a = 2.808, c = 4.064 Å), and is 8.4 Å thick, with its lowest 57% of atoms held and Al outermost. Its indices are those of the usual four-atom cell, whose a is √2 times that one. In rev-vdW-DF2 it had the lowest surface energy, by only 1 to 3%, of 8 endings of 5 low-index faces that aren't polar, each in its smallest cell, at chemical potentials midway between those of the film's equilibria with its two neighbouring solids. In rev-vdW-DF2's tests of this slab with Cl, CO and an adatom, a finer k-mesh than the energies' moved an energy of adsorption by up to 0.02 eV (1.3%), a wider cell (where the site was the same) by 0.02 eV (1.4%), and more held layers by 0.09 eV (6.0%), where the percentages are of those energies' mean size. The film is taken to be this form of the crystal, though it may grow in another, or be amorphous. The clean slab has no moment in rev-vdW-DF2, but r²SCAN+rVV10 has a magnetic state that is 5 meV an atom lower, which isn't used.", "method": "Plane-wave PAW DFT in our DFT code. rev-vdW-DF2 made the structures and vibrations, from starts that learned potentials proposed, and r²SCAN+rVV10, optB88-vdW and RPBE are single points on those structures. optB88-vdW is close kin to rev-vdW-DF2, so their agreement shows little. RPBE has no dispersion, so it binds large fragments too weakly, to the slab and to each other. A star marks what is adsorbed. Energies are electronic, with no zero-point energy unless they say so. PET-MAD ran with D3 dispersion. The slab is Al48Ti36, with its lowest 48 atoms held, in a cell of 1.37 nm² by 32.5 Å, with a dipole correction. Its k-mesh is 2×2 shifted for structures and 3×3 for energies, which are extrapolated from a Gaussian smearing of 0.2 eV. Each energy had a search for lower electronic states. rev-vdW-DF2's also tested for a magnet, and the other methods have spin only where it found one. In a bond or a structure the slab's atoms are marked (s) and the layer's (l), and z is from the slab's highest atom under the layer alone. Atoms count as bonded within 1.22 times the sum of their covalent radii plus 0.1 Å, and hollows of different stacking aren't told apart. Wavenumbers are with the slab held still, so by the reduced mass the stretch of a bond to one of its atoms is too low, by up to about half where that atom is much the lighter. The layer is held still too, so the stretch of a heavy atom's bond to one of its light atoms can be several times too low. The layer's copies are spectators, and whatever the equation names is added to them. Every structure has that same count, which stay whole on the slab but are arranged anew, and its energy is taken against the layer alone, as its own search arranged it, which needn't be the lowest way. What is added can squeeze the spectators into the rest of a small cell, which can cost more than on a wide face at this coverage. Only a metal atom that is added, bare or in a complex, may bond to spectators, and not if one of its ligands is their like. Any other bond to one counts as another species, and so as another step. Whether such a layer would form, or last at a process's temperature, isn't tested here.", "the_layer_alone_in_rev-vdW-DF2": {"copies_by_their_bonds": {"C to 1 Al": 4, "C to 1 Al; C to 1 Al and 2 Ti; H to 1 Ti (×2)": 1}, "it_rebuilds_the_face": "It moves atoms of the slab by up to about 1.4 Å."}, "known_errors": ["Against 9 binding energies of H, O and small molecules on Ru, Rh and Ir, derived from measurements, the mean absolute error was 0.33 eV (29% of the mean size) in rev-vdW-DF2, 0.49 (43%) in r²SCAN+rVV10, 0.33 (29%) in optB88-vdW and 0.29 (25%) in RPBE. In rev-vdW-DF2, all of them were too strong. RPBE's error is mostly that of NH₃ and two alkanes, which it binds too weakly or not at all. In rev-vdW-DF2, 7 differences between them of over 0.2 eV (0.61 on average) were 25% off, and 100% had the right sign. So rev-vdW-DF2 missed our pass mark (0.2 eV and 25%, with differences under 50% off and 85% right in sign). Trends between faces are barely tested. No measured case had a halogen, a precursor or a large ligand, or was on Mo or a compound.", "In all 26 whole reactions that were checked against tabulated enthalpies (of metal halides, carbonyls and RuO₄), all four methods put the way from the gaseous precursor to the film too far uphill, by a mean 1.6 to 1.9 eV a molecule (47% to 57% of the mean size). Their spread doesn't show this error, and how it's shared among the steps is unknown.", "That check is of clean faces. Among spectators only two values were checked, water's binding among O on Ru and CO's barrier to burning among O on Rh (with 0.44 of a layer, against the measured 0.5), and the mean absolute error was 0.18 eV (20% of the mean size) in rev-vdW-DF2, 0.33 (37%) in r²SCAN+rVV10, 0.18 (21%) in optB88-vdW and 0.27 (30%) in RPBE. These are too few for a pass.", "A lower arrangement may exist. A fragment that is no step's reactant has seldom had such a start.", "Of 161 random states and tops on covered faces, a search twice as long from another seed found one lower by over 0.1 eV for 29 (18%), by 1.12 eV at most, and only a higher one for 25. It found one for 1 of the 2 that had none.", "In 14 random cases with no spin in the narrower cells, VASP's r²SCAN+rVV10 gave the saddles' heights over their two ends within 0.008 eV of this program's on average (1.0% of their mean size), and 0.04 eV at worst."], "search": "The learned potential PET-MAD relaxed 112 starts, and then 144 changes to the lowest. The starts brought the free molecule down onto the layer or into a hole in it, or took its poses from the clean face, so a lower form may lie behind a barrier. Some were set aside, as one of the slab's atoms left its site (5 starts); a spectator rose out of contact with the slab (1 start). Another learned potential relaxed the lowest again. DFT relaxed 6 of the proposed structures.", "reaction": "TiI4(g) → TiI4*", "its_energy_eV": {"covered": {"rev-vdW-DF2": -0.79, "r²SCAN+rVV10": -0.83, "optB88-vdW": -0.98, "RPBE": 1.1, "range": "2.08 eV, 225% of their mean size (0.19 eV without RPBE)", "signs": "differ, but only by RPBE's"}, "clean": {"rev-vdW-DF2": -0.99, "r²SCAN+rVV10": -0.96, "optB88-vdW": -1.12, "RPBE": -0.17}}, "rise_from_the_clean_face_eV": {"rev-vdW-DF2": 0.21, "r²SCAN+rVV10": 0.13, "optB88-vdW": 0.14, "RPBE": 1.27, "range": "1.14 eV, 261% of their mean size (0.08 eV without RPBE)", "signs": "agree"}, "in_rev-vdW-DF2": {"bonded": "no bond to the slab", "bonded_on_the_clean_face": "I to 1 Al (×3)", "bonds_to_the_slab_Å": "none, and the nearest contact is 3.40 Å", "own_bonds_Å": {"Ti1–I2": 2.58, "Ti1–I3": 2.62, "Ti1–I4": 2.57, "Ti1–I5": 2.57}, "bader_charge_e": -0.32, "bader_charges_e": {"Ti1": 1.51, "I2": -0.45, "I3": -0.5, "I4": -0.44, "I5": -0.44}, "work_function_eV": {"the_layer_alone": 4.2, "with_it": 4.64}, "moment_of_the_cell_μB": 0.39, "wavenumbers_cm-1": "13 16 19 24 25 35 48 51 59 61 64 137 274 299 306", "to_the_nearest_spectators_Å": ["I3–H(l) 2.95", "I3–H(l) 3.08", "I3–H(l) 3.24"], "structure_Å": "Ti1 0.00 0.00 5.00; I2 2.36 -0.59 5.85; I3 0.01 0.06 2.38; I4 -0.66 2.34 5.84; I5 -1.68 -1.79 5.76; H(l) 2.68 -0.56 1.30; H(l) -2.59 1.43 3.32; H(l) 1.53 -2.71 3.09"}, "notes": ["TiI4* is bound differently on the clean face (I to 1 Al (×3)), so the two faces' values are of unlike states."], "doubts": ["Some of these results are doubtful; see the notes after them."], "notes_on_the_results": {"doubts": ["TiI4*, with the layer, moves an atom of the slab by about 1.45 Å, so it doesn't simply lie on the face as that was cut.", "TiI4* has a moment, but r²SCAN+rVV10 would make the whole slab a magnet. So that method ran without spin, and its energy includes rev-vdW-DF2's change with spin, of -0.02 eV.", "In rev-vdW-DF2 2 of 6 starts of TiI4* didn't stay as they were. The lowest of those moved an atom of the surface by 2.3 Å, 0.76 eV above the given state.", "TiI4* on the clean face has a moment, but r²SCAN+rVV10 would make the whole slab a magnet. So that method ran without spin, and its energy includes rev-vdW-DF2's change with spin, of -0.06 eV.", "TiI4* on the clean face has a moment in RPBE that differs from rev-vdW-DF2's by over 2 μB, so that energy may include the slab's own magnetism."]}, "run_times": ["a search for a fragment's layers with the learned potential PET-MAD (214 atoms): 9,742 s on 16 vCPUs (AMD EPYC).", "anneals by molecular dynamics, and relaxations with a learned potential, and not DFT (149 atoms): 112 s on one shared H100.", "relaxations with a learned potential, and not DFT, 2 runs (149 to 154 atoms): 2 s each on one shared H100.", "rev-vdW-DF2 relaxation of a slab in our DFT code, 11 runs (149 to 154 atoms): 133 to 1,183 s each on 16 vCPUs (AMD EPYC, Intel Xeon).", "rev-vdW-DF2 single point on a slab in our DFT code, with a search for lower electronic states, 7 runs (149 to 154 atoms): 36 to 1,130 s each on 16 vCPUs (AMD EPYC, Intel Xeon).", "a search for a fragment's poses with the learned potential PET-MAD (89 atoms): 401 s on 16 vCPUs (AMD EPYC).", "a search for a fragment's poses among spectators with the learned potential PET-MAD (154 atoms): 4,840 s on 16 vCPUs (Intel Xeon).", "r²SCAN+rVV10 single point on a slab in our DFT code, with a search for lower electronic states, 4 runs (149 to 154 atoms): 194 to 729 s each on 16 vCPUs (AMD EPYC, Intel Xeon).", "optB88-vdW single point on a slab in our DFT code, with a search for lower electronic states, 2 runs (149 atoms): 149 to 173 s each on 16 vCPUs (Intel Xeon).", "RPBE single point on a slab in our DFT code, with a search for lower electronic states, 2 runs (149 atoms): 73 to 93 s each on 16 vCPUs (AMD EPYC).", "rev-vdW-DF2 single point on a slab in our DFT code, with a search for lower electronic states, 2 runs (154 atoms): 217 to 252 s each on 32 vCPUs (AMD EPYC).", "rev-vdW-DF2 force constants of an adsorbate by finite differences in our DFT code (154 atoms): 1,440 s on 16 vCPUs (Intel Xeon).", "optB88-vdW single point on a slab in our DFT code, with a search for lower electronic states, 2 runs (154 atoms): 234 to 328 s each on 32 vCPUs (AMD EPYC).", "RPBE single point on a slab in our DFT code, with a search for lower electronic states, 2 runs (154 atoms): 535 to 571 s each on 32 vCPUs (AMD EPYC).", "rev-vdW-DF2 relaxation with a molecule's height held in our DFT code, with the learned potential PET-MAD choosing the steps (154 atoms): 1,157 s on 16 vCPUs (Intel Xeon)."]}